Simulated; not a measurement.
{"material": "amorphous SiO₂/largely crystalline HfO₂ with an oxide layer of 75% Gd and 25% Lu", "family": "dipole layers between amorphous silica and largely crystalline hafnia", "design": {"dopant": "Gd", "codopant": "Lu", "share": 25}, "added_cations_1e14_per_cm2": {"Gd": 5.44, "Lu": 1.81}, "method": "Learned potentials made this structure. NEP89 quenched the two films, and PET-MAD relaxed them, and then, with every mass set to 25 u, melted the middle of the stack at 5000 K, held it at 3200 K for 4.5 ps, cooled it to 1400 K in 9 ps and then to 100 K, and relaxed it. r²SCAN in VASP at 420 eV (PAW, Γ point, dipole correction) then relaxed it for up to 12 steps, towards 0.12 eV/Å. Atoms tagged 0 stayed where the potentials put them, and those tagged 2 moved as one body. A threshold shift is the vacuum step of a blank, which is the same stack with a layer of HfO₂, less this stack's. The learned potential is poor for open 4f shells, so it melted Y in place of Gd, and only the DFT relaxation tells the two apart. There Gd is trivalent, with its 4f electrons held in the core, so their levels are left out of the gap. Our DFT code has no PAW file of Eu, Gd or Yb with 4f in the core, so VASP calculated these cells. The undoped ones are our DFT code's.", "check_against_measurements": "This method missed its check: for six elements, differences between mean shifts were 0.32 V off, where 0.25 was allowed and predicting no change gives 0.44. That supports a large change's direction, and not its size. The other quantities are unchecked. Measured with Gd alone, in other stacks: about −0.35 V from a cap of unknown dose, though +0.11 V without the gate's silicon overlayer (Caraveo-Frescas et al., Applied Physics Letters, 2012). No measured shift was compared for Lu.", "limits": "There is no silicon channel, gate metal or fixed charge, and the layer was put at the interface by hand. The potentials have no explicit long-range electrostatics. PET-MAD's energies favour large dipoles more than r²SCAN's do, so it probably exaggerates differences between layers. The slab's free faces can set its gap. The melt's height is fixed by an assumed volume for each oxide, which the added thickness mostly repeats.", "note": "This is one small glass. Its step scatters from glass to glass by 0.6 to 1.2 V, depending on the layer, so only the mean of many is a prediction. A state's shares are of its weight inside VASP's PAW spheres, and another division would give other shares.", "zero_of_the_shifts": "The blank only adds HfO₂ to HfO₂, which should shift nothing, yet its vacuum step lies 0.26 ± 0.05 V from that of the stack with no layer, for an unknown cause. So the zero of these shifts is unsure by about that much, and those from the blank were mostly more negative than the measured ones.", "threshold_shift_of_all_cells_V": {"mean": -0.464, "standard_error": 0.085, "cells": 128, "mean_from_the_stack_with_no_layer": -0.2}, "r2SCAN": {"vacuum_step_hafnia_less_silica_eV": -1.4, "slab_gap_eV": 4.06, "highest_filled_state_shares": {"O": 0.88, "Si": 0.0, "Hf": 0.12, "Gd": 0.0, "Lu": 0.0}, "lowest_empty_state_shares": {"O": 0.13, "Si": 0.0, "Hf": 0.86, "Gd": 0.0, "Lu": 0.0}, "threshold_shift_V": -0.523, "largest_force_left_eV_per_angstrom": 0.239, "dopants": {"Gd": {"effective_coordination_number": 5.02, "oxygen_bond_angstrom": 2.253, "share_of_its_oxygens_on_Si": 0.5, "share_of_its_oxygens_on_Hf": 0.54}, "Lu": {"effective_coordination_number": 5.62, "oxygen_bond_angstrom": 2.193, "share_of_its_oxygens_on_Si": 0.45, "share_of_its_oxygens_on_Hf": 0.73}}, "Si_O_Si_bridges": 39, "oxygens_on_one_Si": 18, "O_O_bonds": 0}, "structure_from_the_learned_potentials": {"cell_angstrom": [10.5, 10.5, 29.0], "elements": "O O O O O Si O Si O O O O Si O Si O Si O Si O O O O Si O Si Si Si O Si O O O Si O Si Si O Si Si O O Si O O Si O Si O O O O O O O Si Si O O O O Si O O O O O O Si O O Si O O O O Hf O Hf Hf Hf Hf O O O O O O O Hf O O O O O O Hf O Hf Hf O O O O O O Hf O O O O Hf O Hf O O O Hf O Hf O O O O Hf O O O O O Hf Hf Hf O O Hf Hf O O Hf O Hf Hf Hf Gd O Gd Gd O O O O O Gd O O O O Lu Gd O Lu O Gd", "tags": "11101000101010011001111111101001000111111101001000110011101000000100001011211122222121222121112122121111212211212121222222112212221211111211211211111111111111111111", "positions_angstrom": [[3.644, 2.016, 9.792], [2.478, 7.632, 9.688], [4.826, 3.858, 11.986], [7.817, 4.798, 7.877], [0.432, 5.653, 14.087], [1.522, 1.25, 6.126], [5.402, 3.393, 7.62], [4.64, 0.647, 6.257], [7.244, 0.343, 12.323], [2.52, 8.545, 5.306], [4.076, 4.744, 9.626], [1.077, 5.396, 6.607], [4.353, 0.63, 9.317], [9.558, 6.74, 7.838], [8.636, 4.002, 6.72], [9.082, 1.915, 9.435], [2.156, 7.1, 11.175], [3.071, 0.876, 6.012], [10.462, 2.067, 8.479], [1.976, 8.297, 12.235], [0.765, 6.31, 11.325], [7.795, 6.861, 9.678], [2.174, 1.121, 11.836], [6.399, 4.278, 11.914], [9.312, 2.987, 11.907], [0.292, 8.977, 17.401], [6.091, 9.866, 11.66], [1.106, 8.886, 6.023], [8.691, 6.699, 12.274], [4.436, 5.568, 5.625], [0.708, 10.421, 5.563], [0.958, 2.483, 9.741], [4.964, 9.688, 5.623], [10.241, 6.297, 6.418], [1.336, 2.779, 5.52], [8.378, 10.046, 13.2], [3.699, 4.64, 11.181], [7.084, 3.459, 10.657], [2.254, 2.179, 10.67], [8.684, 3.193, 10.434], [3.356, 6.12, 11.704], [9.304, 4.67, 9.858], [2.011, 4.146, 6.153], [8.922, 0.554, 14.382], [1.316, 8.785, 7.65], [4.153, 4.334, 8.104], [7.313, 2.826, 18.642], [5.995, 3.208, 6.096], [0.04, 7.7, 5.64], [4.352, 5.691, 7.246], [7.022, 3.977, 13.329], [6.32, 5.885, 11.602], [7.597, 3.036, 5.99], [9.241, 5.176, 5.751], [3.064, 10.132, 9.299], [7.67, 5.551, 16.358], [7.485, 6.984, 11.273], [9.753, 3.099, 7.462], [6.843, 8.47, 11.355], [5.626, 4.54, 5.231], [3.855, 8.33, 7.545], [4.02, 8.399, 5.915], [4.667, 7.1, 5.179], [5.421, 1.825, 5.491], [1.115, 1.322, 7.671], [5.456, 0.105, 10.366], [2.792, 3.655, 7.506], [5.012, 0.698, 7.841], [2.661, 8.774, 8.567], [3.067, 4.83, 5.111], [2.349, 3.711, 11.39], [8.626, 5.834, 8.806], [5.461, 8.667, 19.779], [10.439, 2.888, 14.627], [2.209, 2.154, 23.888], [0.295, 8.174, 18.852], [3.873, 10.086, 19.727], [4.018, 0.667, 17.877], [7.458, 8.552, 23.461], [2.207, 5.966, 22.366], [0.458, 8.553, 23.464], [0.458, 3.301, 23.463], [7.459, 7.079, 22.073], [9.002, 0.425, 20.148], [0.458, 9.803, 21.879], [7.772, 8.031, 19.037], [0.459, 1.83, 22.073], [5.709, 7.407, 23.887], [0.459, 4.553, 21.88], [7.75, 10.181, 16.147], [9.206, 9.846, 23.834], [2.336, 0.562, 20.285], [2.166, 5.872, 20.156], [2.229, 4.244, 16.791], [9.207, 2.154, 23.887], [4.528, 3.242, 18.316], [3.959, 8.552, 23.464], [7.457, 1.829, 22.073], [5.806, 1.66, 17.852], [5.707, 5.965, 22.365], [1.35, 7.961, 16.63], [0.405, 5.586, 18.195], [5.781, 5.409, 20.186], [9.263, 8.924, 16.908], [2.208, 7.405, 23.889], [0.864, 10.46, 17.383], [5.707, 0.716, 22.363], [9.208, 7.405, 23.888], [6.495, 1.397, 15.974], [7.423, 5.59, 18.044], [3.956, 4.551, 21.882], [9.115, 1.722, 18.667], [7.458, 9.802, 21.877], [2.119, 6.932, 18.324], [3.956, 9.802, 21.88], [3.918, 6.056, 18.234], [2.206, 9.847, 23.837], [2.207, 0.716, 22.364], [0.458, 7.08, 22.074], [9.208, 0.717, 22.362], [5.708, 2.156, 23.888], [5.707, 4.597, 23.839], [0.405, 2.734, 18.163], [9.158, 5.788, 20.134], [7.458, 3.301, 23.464], [3.958, 1.829, 22.074], [2.29, 1.538, 15.993], [3.958, 7.078, 22.077], [7.456, 4.552, 21.88], [2.205, 4.596, 23.84], [7.588, 4.453, 19.807], [9.208, 5.966, 22.364], [7.213, 9.735, 19.868], [3.148, 8.659, 18.413], [4.99, 9.51, 12.769], [2.503, 2.6, 17.703], [3.924, 4.649, 19.706], [9.207, 4.595, 23.837], [2.339, 3.354, 19.712], [0.369, 1.096, 15.475], [5.708, 9.847, 23.836], [0.538, 4.24, 19.756], [9.235, 6.923, 18.385], [3.958, 3.301, 23.464], [8.074, 2.628, 14.461], [5.661, 0.722, 20.101], [0.216, 4.676, 15.957], [5.754, 7.331, 18.118], [9.288, 3.259, 20.06], [3.801, 8.897, 14.952], [6.375, 6.298, 15.782], [7.547, 9.084, 14.285], [6.177, 8.916, 16.563], [10.464, 7.609, 13.113], [9.078, 6.401, 16.396], [1.196, 10.034, 14.609], [7.365, 0.284, 18.143], [9.183, 1.239, 16.677], [5.67, 8.102, 14.612], [0.327, 4.407, 12.35], [8.23, 4.101, 16.001], [2.841, 9.845, 16.477], [9.567, 9.411, 12.421], [2.839, 9.999, 13.13]]}, "structure_after_r2SCAN": {"cell_angstrom": [10.5, 10.5, 29.0], "elements": "O O O O O Si O Si O O O O Si O Si O Si O Si O O O O Si O Si Si Si O Si O O O Si O Si Si O Si Si O O Si O O Si O Si O O O O O O O Si Si O O O O Si O O O O O O Si O O Si O O O O Hf O Hf Hf Hf Hf O O O O O O O Hf O O O O O O Hf O Hf Hf O O O O O O Hf O O O O Hf O Hf O O O Hf O Hf O O O O Hf O O O O O Hf Hf Hf O O Hf Hf O O Hf O Hf Hf Hf Gd O Gd Gd O O O O O Gd O O O O Lu Gd O Lu O Gd", "tags": "11101000101010011001111111101001000111111101001000110011101000000100001011211122222121222121112122121111212211212121222222112212221211111211211211111111111111111111", "positions_angstrom": [[3.615, 2.089, 9.698], [2.493, 7.659, 9.713], [4.86, 3.93, 11.969], [7.817, 4.798, 7.877], [0.544, 6.048, 14.103], [1.522, 1.25, 6.126], [5.402, 3.393, 7.62], [4.64, 0.647, 6.257], [7.344, 0.526, 12.215], [2.52, 8.545, 5.306], [4.085, 4.804, 9.614], [1.077, 5.396, 6.607], [4.327, 0.684, 9.3], [9.558, 6.74, 7.838], [8.636, 4.002, 6.72], [9.117, 1.97, 9.505], [2.149, 7.188, 11.213], [3.071, 0.876, 6.012], [10.462, 2.067, 8.479], [2.002, 8.402, 12.264], [0.728, 6.438, 11.324], [7.794, 6.919, 9.615], [2.179, 1.216, 11.768], [6.406, 4.445, 11.872], [9.404, 3.171, 11.975], [0.404, 9.767, 17.541], [6.149, 10.05, 11.641], [1.106, 8.886, 6.023], [8.53, 6.944, 12.224], [4.436, 5.568, 5.625], [0.708, 10.421, 5.563], [0.964, 2.584, 9.687], [4.964, 9.688, 5.623], [10.241, 6.297, 6.418], [1.336, 2.779, 5.52], [8.486, 10.49, 13.259], [3.728, 4.715, 11.169], [7.155, 3.547, 10.721], [2.253, 2.27, 10.6], [8.759, 3.283, 10.491], [3.312, 6.158, 11.742], [9.336, 4.728, 9.847], [2.011, 4.146, 6.153], [8.968, 1.092, 14.394], [1.316, 8.785, 7.65], [4.153, 4.334, 8.104], [7.398, 3.624, 18.622], [5.995, 3.208, 6.096], [0.04, 7.7, 5.64], [4.352, 5.691, 7.246], [7.028, 4.368, 13.312], [6.22, 6.008, 11.424], [7.597, 3.036, 5.99], [9.241, 5.176, 5.751], [3.066, 10.151, 9.278], [7.818, 6.237, 16.35], [7.366, 7.136, 11.161], [9.753, 3.099, 7.462], [6.763, 8.633, 11.192], [5.626, 4.54, 5.231], [3.855, 8.33, 7.545], [4.02, 8.399, 5.915], [4.667, 7.1, 5.179], [5.421, 1.825, 5.491], [1.115, 1.322, 7.671], [5.405, 0.277, 10.408], [2.792, 3.655, 7.506], [5.012, 0.698, 7.841], [2.661, 8.774, 8.567], [3.067, 4.83, 5.111], [2.387, 3.776, 11.35], [8.626, 5.834, 8.806], [5.588, 9.484, 19.831], [10.574, 3.446, 14.607], [2.304, 3.039, 23.847], [0.398, 8.919, 18.952], [4.0, 10.889, 19.715], [4.149, 1.396, 17.857], [7.554, 9.437, 23.42], [2.302, 6.85, 22.325], [0.554, 9.438, 23.423], [0.554, 4.186, 23.422], [7.554, 7.964, 22.032], [9.095, 1.261, 20.14], [0.553, 10.688, 21.838], [7.903, 8.773, 19.106], [0.554, 2.715, 22.033], [5.805, 8.292, 23.846], [0.554, 5.438, 21.84], [7.838, 10.836, 16.185], [9.302, 10.731, 23.794], [2.485, 1.464, 20.192], [2.262, 6.718, 20.17], [2.376, 4.856, 16.926], [9.303, 3.039, 23.846], [4.609, 3.933, 18.441], [4.054, 9.436, 23.424], [7.553, 2.714, 22.032], [5.917, 2.407, 17.902], [5.803, 6.85, 22.324], [1.444, 8.772, 16.725], [0.516, 6.373, 18.181], [5.868, 6.238, 20.126], [9.378, 9.657, 17.024], [2.303, 8.29, 23.849], [0.969, 11.246, 17.504], [5.803, 1.601, 22.322], [9.304, 8.29, 23.848], [6.596, 2.046, 16.009], [7.591, 6.355, 18.034], [4.052, 5.436, 21.841], [9.189, 2.52, 18.642], [7.553, 10.687, 21.836], [2.217, 7.724, 18.367], [4.052, 10.686, 21.839], [3.97, 6.792, 18.211], [2.301, 10.732, 23.797], [2.303, 1.601, 22.323], [0.554, 7.964, 22.033], [9.304, 1.602, 22.321], [5.804, 3.041, 23.847], [5.803, 5.482, 23.799], [0.468, 3.513, 18.203], [9.273, 6.588, 20.109], [7.554, 4.186, 23.423], [4.054, 2.714, 22.034], [2.345, 2.262, 16.105], [4.053, 7.963, 22.036], [7.551, 5.437, 21.839], [2.301, 5.481, 23.799], [7.699, 5.256, 19.795], [9.304, 6.851, 22.324], [7.344, 10.506, 19.852], [3.272, 9.427, 18.474], [5.108, 9.724, 12.83], [2.584, 3.217, 17.87], [3.994, 5.425, 19.687], [9.303, 5.48, 23.796], [2.385, 4.2, 19.782], [0.51, 1.726, 15.526], [5.804, 10.732, 23.796], [0.59, 5.054, 19.758], [9.344, 7.708, 18.32], [4.054, 4.186, 23.424], [8.174, 3.199, 14.573], [5.779, 1.541, 20.058], [0.382, 5.246, 16.051], [5.834, 8.044, 18.233], [9.358, 4.061, 20.054], [3.906, 9.453, 15.098], [6.48, 6.88, 15.764], [7.65, 9.6, 14.395], [6.312, 9.571, 16.64], [10.328, 7.786, 12.983], [9.199, 7.126, 16.335], [1.433, 10.709, 14.732], [7.482, 1.039, 18.149], [9.278, 1.959, 16.657], [5.764, 8.667, 14.74], [0.509, 4.52, 12.501], [8.388, 4.778, 16.042], [2.945, 10.57, 16.484], [9.724, 9.818, 12.583], [2.876, 10.165, 13.133]]}, "run_times": ["melt and quench of 2 cells with the learned potential PET-MAD, 64 runs (164 atoms): 1,991 to 5,593 s each on 4 vCPUs (AMD EPYC, Intel Xeon).", "r²SCAN relaxation in VASP, 128 runs (164 atoms): 2,190 to 6,919 s each on 16 vCPUs (AMD EPYC, Intel Xeon).", "a step, with no result as it stopped with an error, 8 runs: 3,705 to 4,633 s each on 16 vCPUs (AMD EPYC, Intel Xeon)."]}